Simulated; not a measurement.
{"formula": "MgZnSe2", "space_group": "P-4m2", "property": "a dopant's or impurity's charge states, levels and formation energy", "of": {"defect": "B on Zn's site"}, "series": ["Guests on Zn's site in MgZnSe2 (P-4m2)", "B on Zn's site in different crystals"], "results": {"r²SCAN+rVV10": {"method": {"name": "r²SCAN+rVV10 supercell at one k-point, searched from several starting structures in PBEsol, corrected for its size, and set against HSE06's band edges, with the energies of the states that are stable or nearly so from a larger supercell of 96 atoms", "program": "VASP 6.6.1 for the supercells and the alignment of the band edges, and our DFT code for the host's permittivities, gap in HSE06 and competing phases, with our own scripts for the search, the relaxations and the size correction", "known_error": "As it's run here, 16 levels of single donors were 0.12 eV from measured ones on average, or 39% of their mean depth. It gave no value for 4 more, which may be the harder ones. The tests of the method as it's run here weren't blind: the calculation, and our rules for which values count, were refined after results on those cases had been seen, though nothing was fitted to them. With earlier builds and no larger supercell, a blind test missed our pass mark on 20 donors, whose depths were 0.15 eV from measured ones on average (75% of the mean depth). Formation energies were checked only for 8 interstitial 3d metals in Si, and were 0.43 eV (16%) from measured ones on average, and mostly too low.", "formation_energies": "They are VASP's, all raised by 0.01 eV, which is our DFT code's difference from it on single points at a charge of +1, each with its own elements. That is because VASP's PAW files here are lighter."}, "values": {"host_band_gap_in_HSE06_eV": 2.94, "stable_charges": [1, -1], "further_charges_may_be_stable": true, "transition_levels": [{"charges": "+1/-1", "above_valence_band_eV": 2.76, "below_conduction_band_eV": 0.18}], "formation_energy_with_fermi_level_at_valence_band_top_eV": {"+1": -0.08, "-1": 5.44}, "formation_energy_with_fermi_level_in_mid_gap_eV": 1.39, "growth_for_these_energies": {"favours_the_defect": "most", "chemical_potentials_from_elements_at_0_K_eV": {"B": -0.41, "Zn": -1.59}, "in_equilibrium_with": ["the phases into which the crystal would decompose, in its place", "solid BSe from our own calculations", "solid ZnSe from the Materials Project"]}}, "bader_charges": {"method": "Bader's partition of r²SCAN+rVV10's density in our DFT code, on VASP's structures and spins, in units of e. They are usually much smaller than formal charges.", "by_the_cell's_charge": {"+1": {"guest": 0.83, "atom_that_it_replaces": 0.85, "nearest_neighbours": [{"element": "Se", "count": 4, "mean_charge": -1.08, "in_the_perfect_crystal": -1.25}]}, "−1": {"guest": -0.04, "atom_that_it_replaces": 0.85, "nearest_neighbours": [{"element": "Mg", "count": 2, "mean_charge": 1.65, "in_the_perfect_crystal": 1.64}, {"element": "Se", "count": 3, "mean_charge": -1.15, "in_the_perfect_crystal": -1.25}]}}}, "second_code": {"method": "Our DFT code repeated the stable states in r²SCAN+rVV10 as single points on VASP's structures and spins, with its own PAW files and its own energies of the elements. It then searched each for a lower electronic state, with the spin free and the atoms held. The structures, the band edges, any change in a larger supercell and any hydrogen-like estimate are taken from the first calculation, so those aren't checked.", "formation_energy_from_the_elements_in_mid_gap": {"VASP_eV": 2.57, "dft_eV": 2.58, "difference_as_percent": 0.2}, "search_by_charge": {"+1": "It found no state more than 0.05 eV lower.", "−1": "It found no state more than 0.05 eV lower."}}}, "HSE06": {"method": {"name": "HSE06 supercell at one k-point, with the atoms relaxed from where r²SCAN+rVV10 left them after a search in PBEsol, and corrected for its size, with r²SCAN+rVV10's changes of energy in a larger supercell of 96 atoms", "program": "Our DFT code, after the semilocal runs in VASP 6.6.1, with our own scripts for the search, the relaxations and the size correction", "known_error": "As it's run here, 19 levels of single donors were 0.10 eV from measured ones on average, or 32% of their mean depth. It gave no value for 1 more, which may be the harder ones. The tests of the method as it's run here weren't blind: the calculation, and our rules for which values count, were refined after results on those cases had been seen, though nothing was fitted to them. With an earlier build of VASP, no larger supercell and the atoms held, a blind test missed our pass mark on 20 donors, whose depths were 0.13 eV from measured ones on average (59% of the mean depth)."}, "values": {"host_band_gap_eV": 2.94, "stable_charges": null, "transition_levels": [{"charges": "+1/-1", "above_valence_band_eV": null, "below_conduction_band_eV": null}]}}, "DD-RSH-CAM": {"method": {"name": "DD-RSH-CAM supercell at one k-point, with the atoms relaxed from where r²SCAN+rVV10 left them after a search in PBEsol, and corrected for its size, with r²SCAN+rVV10's changes of energy in a larger supercell of 96 atoms", "program": "Our DFT code, after the semilocal runs in VASP 6.6.1, with our own scripts for the search, the relaxations and the size correction", "known_error": "As it's run here, 20 levels of single donors were 0.15 eV from measured ones on average, or 50% of their mean depth, and mostly too deep. The tests of the method as it's run here weren't blind: the calculation, and our rules for which values count, were refined after results on those cases had been seen, though nothing was fitted to them. With an earlier build of VASP, no larger supercell and the atoms held, a blind test missed our pass mark on 17 donors, whose depths were 0.19 eV from measured ones on average (79% of the mean depth)."}, "values": {"host_band_gap_eV": 3.75, "stable_charges": [1, -1], "transition_levels": [{"charges": "+1/-1", "above_valence_band_eV": 3.38, "below_conduction_band_eV": 0.37}]}}}, "agreement": "The functionals r²SCAN+rVV10 and DD-RSH-CAM agree that this defect can turn positive (a donor level) or negative (an acceptor level), and that it is stable at a charge of +1 and −1. A level counts here however deep it is, and needn't dope the crystal. Further charges may be stable in r²SCAN+rVV10. The defect has no settled list of charges in HSE06. The one level that can be compared is (+1/−1): r²SCAN+rVV10 and DD-RSH-CAM put it 94% and 90% of the way up their gaps, and differ by 4% of the gap. Levels that aren't settled in HSE06 are left out of this comparison, and may differ more. These results aren't independent: the hybrids start from r²SCAN+rVV10's structures and spins, or from each other's, and try no other charge, and r²SCAN+rVV10 takes HSE06's band edges.", "formation_energy_from_the_elements_in_mid_gap": {"about": "The guest comes from its element at 0 K, and any atom that it replaces returns to its own, so no compound limits their chemical potentials. The Fermi level is in the middle of HSE06's gap, and each method has its own lowest charge there. The elements have r²SCAN's structures and magnetic orders in each method, but for weak moments and moves worth under 0.05 eV, and any change that r²SCAN found in a larger supercell is added in each. Unless it's noted otherwise, the r²SCAN and rev-vdW-DF2 values are VASP's, shifted by our DFT code's difference from it on single points in r²SCAN. The HSE06 value comes from the same code and supercells as its levels, with no dispersion forces. The rev-vdW-DF2 value comes from single points in VASP on r²SCAN's structures and spins, at each charge within 0.5 eV of the lowest in r²SCAN. HSE06's and rev-vdW-DF2's formation energies haven't been checked against measurements.", "r²SCAN+rVV10": {"program": "VASP, shifted towards our DFT code", "charge": 1, "energy_eV": 2.58}, "HSE06": {"program": "our DFT code", "charge": 1, "energy_eV": 2.52, "by_charge_with_fermi_level_at_valence_band_top_eV": {"+1": 1.04}}, "rev-vdW-DF2": {"program": "VASP, shifted towards our DFT code", "charge": 1, "energy_eV": 2.17}, "agreement": {"on_the_sign": "they agree", "spread_eV": 0.41, "spread_as_percent_of_the_mean_size": 17}}, "explaining_quantities": {"about": "These are for the first supercell, and the charges that came out stable, except those whose energy is only an estimate. Each functional relaxes from the last one's structure, and stops once it's predicted to gain under 8 meV more (16 in r²SCAN, after its first step), so distances may be a few hundredths of an Å off its own minimum, or still the last one's. One k-point can split bonds that should be equal, by as much as 6% for a soft centre in a narrow gap, and so a splitting of that size doesn't show a real distortion. A guest's move off its site may be false too. Orbitals are Kohn–Sham ones at the supercell's one k-point, which misses the band edges, and count from that functional's own valence-band top with no correction for the cell's charge, so they aren't transition levels. The nearest atoms needn't all be bonded.", "host_band_edges_on_r²SCAN+rVV10's_structure_with_the_mean_potentials_aligned": {"r²SCAN+rVV10": {"valence_band_top_eV": 0.0, "conduction_band_bottom_eV": 2.42}, "HSE06": {"valence_band_top_eV": -0.35, "conduction_band_bottom_eV": 2.6}}, "host_static_permittivity_in_r²SCAN_principal_values": [7.8, 8.1, 8.1], "r²SCAN+rVV10": {"moments_and_shares": "within VASP's atomic spheres", "nearest_atoms_of_the_replaced_atom_Å": {"Se": [2.46, 2.46, 2.47, 2.47]}, "by_charge": {"+1": {"no_atom_moved_in_this_functional": true, "nearest_atoms_Å": {"Se": [2.13, 2.13, 2.13, 2.13]}, "guest_off_its_site_Å": 0.01, "largest_move_of_a_host_atom_Å": 0.34, "the_cell's_moment_μB": 0, "highest_filled_orbital": {"eV": -0.26, "percent_on_the_guest": 0}, "lowest_empty_orbital": {"eV": 2.88, "percent_on_the_guest": 19}}, "-1": {"nearest_atoms_Å": {"Se": [2.18, 2.21, 2.23], "Mg": [2.55, 2.55]}, "guest_off_its_site_Å": 1.52, "largest_move_of_a_host_atom_Å": 0.45, "the_cell's_moment_μB": 0, "highest_filled_orbital": {"eV": 1.25, "percent_on_the_guest": 37}, "lowest_empty_orbital": {"eV": 3.3, "percent_on_the_guest": 10}}}}, "HSE06": {"moments_and_shares": "Hirshfeld's and Voronoi's, in our DFT code", "nearest_atoms_of_the_replaced_atom_Å": {"Se": [2.47, 2.47, 2.47, 2.47]}, "by_charge": {"+1": {"is_settled": false, "nearest_atoms_Å": {"Se": [2.12, 2.12, 2.12, 2.12]}, "guest_off_its_site_Å": 0.0, "largest_move_of_a_host_atom_Å": 0.35, "the_cell's_moment_μB": 0, "highest_filled_orbital": {"eV": -0.28, "percent_on_the_guest": 0}, "lowest_empty_orbital": {"eV": 3.52, "percent_on_the_guest": 10}}, "-1": {"is_settled": false, "nearest_atoms_Å": {"Se": [2.17, 2.21, 2.22], "Mg": [2.55, 2.55]}, "guest_off_its_site_Å": 1.51, "largest_move_of_a_host_atom_Å": 0.46, "the_cell's_moment_μB": 0, "highest_filled_orbital": {"eV": 1.35, "percent_on_the_guest": 36}, "lowest_empty_orbital": {"eV": 3.89, "percent_on_the_guest": 9}}}}, "DD-RSH-CAM": {"moments_and_shares": "Hirshfeld's and Voronoi's, in our DFT code", "nearest_atoms_of_the_replaced_atom_Å": {"Se": [2.48, 2.48, 2.48, 2.48]}, "by_charge": {"+1": {"nearest_atoms_Å": {"Se": [2.11, 2.11, 2.12, 2.12]}, "guest_off_its_site_Å": 0.0, "largest_move_of_a_host_atom_Å": 0.36, "the_cell's_moment_μB": 0, "highest_filled_orbital": {"eV": -0.28, "percent_on_the_guest": 0}, "lowest_empty_orbital": {"eV": 4.27, "percent_on_the_guest": 12}}, "-1": {"nearest_atoms_Å": {"Se": [2.18, 2.2, 2.22], "Mg": [2.55, 2.55]}, "guest_off_its_site_Å": 1.51, "largest_move_of_a_host_atom_Å": 0.45, "the_cell's_moment_μB": 0, "highest_filled_orbital": {"eV": 1.47, "percent_on_the_guest": 37}, "lowest_empty_orbital": {"eV": 4.69, "percent_on_the_guest": 9}}}}}, "structure": {"host": {"relaxed_in": "r²SCAN+rVV10", "relaxed_by": "our DFT code", "cell": {"a": 4.081, "c": 5.816}, "sites": [["Mg", "1a", 0, 0, 0], ["Zn", "1c", 0.5, 0.5, 0.5], ["Se", "2g", 0, 0.5, 0.2628]], "starting_structure": "an ordered model of a disordered alloy, made by putting other elements into a structure from the Materials Project or the Crystallography Open Database and relaxing it with the learned potential PET-OMat"}, "defect_in_r²SCAN+rVV10": {"supercell_vectors_Å": [[-4.081, -8.161, -5.816], [4.081, -8.161, 5.816], [-8.161, 4.081, 5.816]], "the_16_nearest_atoms_from_the_guest_by_charge_Å": {"+1": [["Se", 1.75, 0.0, -1.21], ["Se", 0.0, -1.76, 1.19], ["Se", 0.0, 1.76, 1.2], ["Se", -1.75, 0.0, -1.22], ["Zn", -3.99, 0.01, 0.07], ["Zn", 4.01, -0.02, 0.04], ["Mg", -2.03, -1.98, 2.85], ["Mg", 2.04, 1.97, 2.87], ["Mg", -2.03, 1.98, 2.87], ["Mg", 2.02, -1.98, 2.88], ["Mg", 1.99, 2.03, -2.87], ["Mg", 2.0, -2.02, -2.88], ["Mg", -1.98, 2.05, -2.87], ["Mg", -1.96, -2.05, -2.89], ["Zn", 0.03, 4.05, -0.06], ["Zn", -0.01, -4.05, -0.07]], "-1": [["Se", 0.01, 0.79, 2.03], ["Se", 1.83, -1.21, -0.28], ["Se", -1.86, -1.21, -0.24], ["Mg", 1.64, 0.85, -1.76], ["Mg", -1.68, 0.86, -1.72], ["Zn", 0.01, 3.02, 0.96], ["Se", 2.07, 2.98, -0.41], ["Se", -2.08, 2.99, -0.34], ["Se", -0.03, 0.88, -3.67], ["Se", -0.01, -3.23, 2.27], ["Mg", 1.96, -3.17, -1.92], ["Mg", -2.01, -3.2, -1.87], ["Mg", -2.0, 0.8, 3.71], ["Zn", 4.02, -1.22, 0.94], ["Zn", -4.03, -1.19, 1.01], ["Mg", 2.0, 0.78, 3.76]]}}}, "notes": {"on all the methods": ["Charges from +1 to −3 were calculated, in a supercell of 48 atoms whose images lie 10.8 Å apart. There, at one mean-value k-point, away from Γ, VASP relaxed 51 defect structures with PBEsol, and then, with r²SCAN+rVV10, the best at each charge that the defect held. A relaxation stops, often at its first step in the second functional, once it is predicted to gain under 4 meV more in the first or 8 meV in the second (16 after its first step), and that gain is counted. One that runs out of steps may have up to 50 meV left. The size correction (after Kumagai and Oba) uses a static permittivity of 7.8 to 8.1 by axis. Of the structures in PBEsol, 28 began from random distortions, at charges of +1, 0 and −1. Where PBEsol left other forms near the best there, the lowest few were relaxed in r²SCAN+rVV10 too. Last, two in PBEsol began from the best structure of a nearby charge. That stage, with its finds carried to nearby charges, lowered the first supercell's own state by 0.11 eV at 0.", "Only the nearest neighbours are listed, so longer bonds may be left out.", "Every value leaves out spin–orbit coupling, which in r²SCAN+rVV10 narrows the host's gap by 0.12 eV (5%).", "The host was relaxed with its symmetry kept. On a coarser k-mesh that both codes took, VASP's gap with the supercell's PAW files differs from our DFT code's in HSE06 by −0.015 eV (−0.5%), and in DD-RSH-CAM by −0.023 eV (−0.6%).", "DD-RSH-CAM's share of exact exchange comes from the electronic permittivity in r²SCAN, and wasn't made self-consistent. Fitted to the screening in the random-phase approximation on r²SCAN's bands, its inverse range is 1.19 Å⁻¹.", "The search can still miss a lower structure. In 91 settled defects of a random sample, twelve further random starting structures at each charge that they held lowered the least energy at some Fermi level by over 0.1 eV in 11, in r²SCAN's first supercell. The median of those falls was 0.4 eV (17% of the gap), and the largest 1.9 eV. Counting unstable charges too, 27 of 424 states fell by over 0.1 eV. This record's values include no such further random structures.", "At a charge of 0, the stage with random starts replaced the search's earlier state, for a gain of under 0.5 eV. That earlier state didn't go on to any larger supercell or hybrid, where it could be the lower. ", "To scale any error here, 0.1 eV is 3.4% of this crystal's gap in HSE06. The tests and other runs of ours that the methods' notes cite mostly used earlier builds of the programs."], "on r²SCAN+rVV10": ["Aligned by the mean electrostatic potential, HSE06's valence-band top lies 0.35 eV below r²SCAN+rVV10's, and its conduction-band bottom 0.17 eV above r²SCAN+rVV10's, whose gap is 2.42 eV with the supercell's settings. Unless it is said below, a deep level stays put while those edges move, so its depth changes by that edge's shift.", "With r²SCAN+rVV10, VASP also relaxed the states that are stable or nearly so in a larger supercell, of 96 atoms whose images lie 14.2 Å apart, and corrected them likewise. That changed their energies by −0.04 eV at +1, +0.01 eV at 0, +0.05 eV at 0 with the electron trapped and +0.01 eV at −1. The results include those changes, while the structures are the first cell's. Any other charge takes the change of the nearest one that was repeated without a trapped carrier. Counting from the valence-band top, the first cell alone gave (+1/−1) at 2.73 eV.", "The level (+1/−1) is where those two charges cross, but the charge 0 may be stable between them, since the search for a trapped electron found, as its lowest, one that has at most a quarter of its orbital on any one atom, and whose depth this method can't give. The charge of −1 may not be stable at all, since the state at a charge of 0 may lie lower.", "At a charge of +1, it has 4 Se at 2.13 Å, where Zn had 4 Se at 2.46 Å. At a charge of −1, it has 3 Se at 2.18 to 2.23 Å and 2 Mg at 2.55 Å, where Zn had 4 Se at 2.46 Å (of which 1 Se is now 3.95 Å away), and lies 1.5 Å off the site.", "These energies put the crystal 29 meV per atom above its competing phases of other formulas, which is within the functional's error, so it is taken as level with them, which narrows the chemical potentials' range or fixes them.", "These further numbers aren't settled. A state at a charge of 0 isn't counted, since a carrier might trap itself more deeply. If it is counted, then by r²SCAN+rVV10's own states, at +1, 0, −1, −2 and −3, the metastable (+1/0) lies 0.07 eV below the conduction-band bottom. At a charge of 0 the search for a trapped electron found one that is bound by 0.13 eV, but only 21% of it lies on its leading atom. The distortion that traps the electron costs 0.32 eV, so that its light would peak at 2.49 eV.", "With the Fermi level at the valence-band top, the formation energy is 9.61 eV at a charge of −2 and 13.19 eV at −3. By these runs those charges are never stable, and in a larger cell the defect may not keep them.", "With the Fermi level less than 0.08 eV above the valence-band top its energy is below zero, so it would form until it had pushed the Fermi level back.", "HSE06 often makes so wide a gap too narrow, by a few tenths of an eV or, in the widest, by over 2 eV, so levels may lie further from one edge or both than is given, and one just inside the true gap may be missed. The edges' error also passes into the formation energies of charged states, and of those with a shallow or localised carrier.", "The chemical potentials rest on energies at 0 K in r²SCAN+rVV10, by our DFT code, of the elements, the host and any competing phases, each relaxed within its symmetry and searched for lower magnetic states in small cells. Those phases were picked from lists of known and predicted crystals by earlier calculations and learned potentials' estimates, so one may have been missed. Unmeasured cells that seem to be only the host with a little of the guest weren't counted.", "The formation energy depends only on the difference between the two chemical potentials, and other pairs may give the same.", "The potentials depend on a compound of which our lists have no measured structure. If it isn't really so stable, the defect would usually cost less."], "on HSE06": ["Our DFT code then relaxed the perfect cell and six of the defect's structures in HSE06, on the same lattice but without dispersion forces. The perfect cell's atoms moved by up to 0.01 Å, which gained 0.00 eV, and the defect's structures were given the same moves beforehand. The valence-band top and the gap of 2.94 eV are HSE06's by our DFT code for the crystal's own cell, whose atoms were relaxed likewise, but on a k-mesh and with its symmetry kept. That hardly changed the gap.", "At each structure's end our DFT code searched for a lower electronic state, with the net spin free. The atoms were held in that search, so it can miss a state that is lower only once they have moved. For the states that count it found none more than 0.03 eV lower.", "With r²SCAN+rVV10, VASP also relaxed the states that are stable or nearly so in a larger supercell, of 96 atoms whose images lie 14.2 Å apart, and corrected them likewise. That changed their energies by −0.04 eV at +1, +0.01 eV at 0 and +0.01 eV at −1. HSE06 wasn't run in that cell, and its energies at those charges are given the same changes. Any other charge takes the change of the nearest one that was repeated without a trapped carrier. Where its own electron is spread and not trapped, that state takes the change of the one without it.", "As the Fermi level rises through the gap, the defect's charge seems to go from +1 to −1. (+1/−1) isn't settled: at a charge of 0, the search for a trapped electron found, as its lowest, one that has at most a quarter of its orbital on any one atom, and whose depth this method can't give. Whatever that state's energy, the charges +1 and −1 cross 2.90 eV above the valence-band top and 0.05 eV below the conduction-band bottom, so the donor level is at least that deep. The charge of −1 may not be stable at all, since the state at a charge of 0 may lie lower.", "Counting from the valence-band top, the study from r²SCAN+rVV10's energies, in the same gap, has (+1/−1) unsettled at 2.76 eV.", "At a charge of +1, it has 4 Se at 2.12 Å, where Zn had 4 Se at 2.47 Å. At a charge of −1, it has 3 Se at 2.17 to 2.22 Å and 2 Mg at 2.55 Å, where Zn had 4 Se at 2.47 Å (of which 1 Se is now 3.91 Å away), and lies 1.5 Å off the site.", "The defect's own relaxation in HSE06 gained 0.01 eV at +1, 0.01 eV at 0, 0.01 eV at −1, 0.01 eV at −2 and 0.01 eV at −3.", "These further numbers aren't settled. Another state at a charge of 0 isn't counted, since a carrier is held only weakly or loosely, and a distortion that wasn't calculated might trap it. If it is counted, then by HSE06's own states, at +1, 0, −1, −2 and −3, (+1/0) lies 0.16 eV inside the conduction band, and the uncounted state at a charge of 0 misses being stable by 0.20 eV.", "HSE06 often makes so wide a gap too narrow, by a few tenths of an eV or, in the widest, by over 2 eV, so levels may lie further from one edge or both than is given, and one just inside the true gap may be missed."], "on DD-RSH-CAM": ["Our DFT code then relaxed the perfect cell and six of the defect's structures in DD-RSH-CAM, on the same lattice but without dispersion forces. The perfect cell's atoms moved by up to 0.02 Å, which gained 0.04 eV, and the defect's structures were given the same moves beforehand. The valence-band top and the gap of 3.75 eV are DD-RSH-CAM's by our DFT code for the crystal's own cell, whose atoms were relaxed likewise, but on a k-mesh and with its symmetry kept. That widened the gap by 0.01 eV. DD-RSH-CAM's share of exact exchange falls from 100% at short range to 19% at long range, which is the inverse of the crystal's electronic permittivity, and is half way between at 0.4 Å.", "At each structure's end our DFT code searched for a lower electronic state, with the net spin free. The atoms were held in that search, so it can miss a state that is lower only once they have moved. For the states that count it found none more than 0.03 eV lower.", "With r²SCAN+rVV10, VASP also relaxed the states that are stable or nearly so in a larger supercell, of 96 atoms whose images lie 14.2 Å apart, and corrected them likewise. That changed their energies by −0.04 eV at +1, +0.01 eV at 0 and +0.01 eV at −1. DD-RSH-CAM wasn't run in that cell, and its energies at those charges are given the same changes. Any other charge takes the change of the nearest one that was repeated without a trapped carrier. Where its own electron is spread and not trapped, that state takes the change of the one without it.", "As the Fermi level rises through the gap, the defect's charge goes from +1 to −1. (+1/−1) lies 3.38 eV above the valence-band top and 0.37 eV below the conduction-band bottom. It takes more than one electron at once (negative U), and there the charge 0 lies 0.30 eV higher.", "Counting from the valence-band top, the study from r²SCAN+rVV10's energies, in HSE06's gap of 2.9 eV, has (+1/−1) unsettled at 2.76 eV.", "At a charge of +1, it has 4 Se at 2.12 Å, where Zn had 4 Se at 2.47 Å. At a charge of −1, it has 3 Se at 2.18 to 2.22 Å and 2 Mg at 2.55 Å, where Zn had 4 Se at 2.47 Å (of which 1 Se is now 3.91 Å away), and lies 1.5 Å off the site.", "The defect's own relaxation in DD-RSH-CAM gained 0.03 eV at +1, 0.02 eV at 0, 0.01 eV at −1, 0.02 eV at −2 and 0.03 eV at −3.", "The following capture's numbers are only for information, and aren't settled, since one of its two states isn't counted as stable. At a charge of −1 the defect can capture a hole from the valence-band top, which frees 3.08 eV. The atoms then rearrange, by 7.5 amu^½ Å in mass-weighted distance, and give 1.13 eV to phonons, so the emission peaks at 1.95 eV. Of that relaxation, 0.12 eV is the correction for the cell's size, mostly for the ions' polarisation beyond it. The motion and its forces are only those within the cell. An atom moves by 1.5 Å or more, even to the nearest copy of the final structure. Any error in DD-RSH-CAM's gap passes into these energies. So this capture's relaxation probably includes a step from one well to another, which one pair of parabolas doesn't describe, and no phonon energy, Huang–Rhys factor, barrier or width is given. This capture is at the level (0/−1), 3.08 eV above the valence-band top and 0.67 eV below the conduction-band bottom. That isn't among the levels above, since the state at a charge of 0 misses being stable by 0.30 eV where it comes nearest. In that state, with one unpaired electron and 45% of the atoms' spin on one B, two Se and one Zn, it has 4 Se at 2.15 to 2.19 Å, where Zn had 4 Se at 2.47 Å.", "These further numbers aren't settled. Another state at a charge of 0 isn't counted, since a carrier is held only weakly or loosely, and a distortion that wasn't calculated might trap it. If it is counted, then by DD-RSH-CAM's own states, at +1, 0, −1, −2 and −3, the uncounted state at a charge of 0 misses being stable by 0.19 eV."]}, "run_times": ["HSE06 single point, with a search for lower states, in our DFT code (48 atoms): 341 s on 8 vCPUs (Intel Xeon).", "HSE06 relaxation, with a search for lower states, in our DFT code, 7 runs (48 atoms): 96 to 672 s each on 8 vCPUs (AMD EPYC, Intel Xeon).", "HSE06 band edges of the host in our DFT code (4 atoms): 5 s on 16 vCPUs (AMD EPYC).", "HSE06 relaxation of the host's own cell in our DFT code (4 atoms): 27 s on 8 vCPUs (Intel Xeon).", "HSE06 band edges of the host in our DFT code (4 atoms): 19 s on 8 vCPUs (Intel Xeon).", "DD-RSH-CAM single point, with a search for lower states, in our DFT code, 2 runs (48 atoms): 238 to 307 s each on 8 vCPUs (AMD EPYC, Intel Xeon).", "DD-RSH-CAM relaxation, with a search for lower states, in our DFT code, 7 runs (48 atoms): 163 to 558 s each on 8 vCPUs (AMD EPYC, Intel Xeon).", "DD-RSH-CAM band edges of the host in our DFT code (4 atoms): 6 s on 16 vCPUs (AMD EPYC).", "DD-RSH-CAM relaxation of the host's own cell in our DFT code (4 atoms): 16 s on 8 vCPUs (Intel Xeon).", "DD-RSH-CAM band edges of the host in our DFT code (4 atoms): 14 s on 8 vCPUs (Intel Xeon).", "HSE06 single point of a reference in our DFT code, 2 runs (2 to 12 atoms): 15 to 18 s each on 8 vCPUs (AMD EPYC).", "r²SCAN+rVV10 single point, with a search for lower states, in our DFT code, 3 runs (48 atoms): 36 to 112 s each on 8 vCPUs (AMD EPYC, Intel Xeon).", "r²SCAN+rVV10 single point of a reference in our DFT code, 2 runs (2 to 12 atoms): 3 to 4 s each on 8 vCPUs (AMD EPYC)."]}